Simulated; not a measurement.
{"formula": "CsK2Sb", "space_group": "Fm-3m", "property": "point defect", "of": {"defect": "Ba on Cs's site"}, "method": {"name": "r²SCAN+rVV10 supercell at one k-point, searched from several starting structures in PBEsol, corrected for its size, and set against HSE06's band edges", "program": "VASP 6.6.1, with our DFT code for the band edges and the permittivity, and pydefect 0.10.1 for the correction"}, "notes": ["Charges from +1 to −1 were calculated, in a supercell of 48 atoms whose images lie 12.1 Å apart. There, at one mean-value k-point, away from Γ, VASP relaxed 13 defect structures with PBEsol, and then, with r²SCAN+rVV10, the best at each charge that the defect held. A relaxation stops, often at its first step in the second functional, once it is predicted to gain under 4 meV more in the first or 8 meV in the second, and that gain is counted. One that runs out of steps may have up to 50 meV left. The size correction (after Kumagai and Oba) uses a static permittivity of 13.3.", "Only the nearest neighbours are listed, so longer bonds may be left out.", "The remaining notes are on the crystal's structure and ground state.", "The gap in r²SCAN+rVV10 is typically 20 to 30% too narrow, by our tests.", "With spin–orbit coupling a gap in r²SCAN+rVV10 is usually too narrow, so it needn't be nearer the real one than the gap without."], "caution": "Some of these results are doubtful; see the notes after them.", "values": {"host_band_gap_eV": 1.77, "stable_charges": [1, 0], "further_charges_may_be_stable": true, "transition_levels": [{"charges": "+1/0", "above_valence_band_eV": null, "below_conduction_band_eV": null}], "formation_energy_with_fermi_level_at_valence_band_top_eV": {"+1": -0.1, "0": null}, "formation_energy_with_fermi_level_in_mid_gap_eV": 0.78, "growth_for_these_energies": {"favours_the_defect": "most", "chemical_potentials_from_elements_at_0_K_eV": {"Ba": -0.72, "Cs": -0.01}, "in_equilibrium_with": ["elemental K", "solid KBaSb from OQMD"]}, "unpaired_electrons": {"+1": 0, "0": 1}}, "structure": {"cell": {"a": 8.547}, "sites": [["Cs", "4a", 0, 0, 0], ["K", "8c", 0.25, 0.25, 0.25], ["Sb", "4b", 0.5, 0.5, 0.5]], "relaxed_in": "r²SCAN+rVV10", "starting_structure": "a calculated one from the Materials Project"}, "ground_state": {"method": "r²SCAN+rVV10", "program": "our DFT code", "energy_above_hull_meV_per_atom": 0, "magnetic_order": "none"}, "notes_on_the_results": {"notes": ["Aligned by the mean electrostatic potential, HSE06's valence-band top lies 0.20 eV below r²SCAN+rVV10's, and its conduction-band bottom 0.12 eV below r²SCAN+rVV10's, whose gap is 1.69 eV with the supercell's settings. These values leave out spin–orbit coupling, which narrows the ground state's gap by 0.15 eV. Unless it is said below, a deep level stays put while those edges move, so its depth changes by that edge's shift.", "It isn't known whether the defect can turn negative.", "At a charge of +1, it has 7 K at 3.44 to 4.02 Å and 3 Sb at 3.58 to 3.74 Å, where Cs had 8 K at 3.70 Å and 6 Sb at 4.27 Å (of which 1 K is now 4.26 Å away and 3 Sb are now 4.75 to 4.79 Å away), and lies 0.8 Å off the site. At a charge of 0 the defect has the localised electron. 32% of its orbital is on one Ba, with 21% in all on two K, up to 4.3 Å away. The Ba's 8 bonds to K, of 3.44 to 4.26 Å, change by between −0.19 and +0.09 Å, and its 3 bonds to Cs, of 5.33 to 5.60 Å, shorten by between 0.19 and 0.34 Å. The Ba moves 0.33 Å relative to those neighbours.", "At a charge of −1 the extra electrons spread widely from each of the search's usual starting structures that settled in PBEsol, whose conduction band lies too low. So four distorted starting structures were relaxed again at a k-point where that band lies 0.41 eV higher. The lowest structure that kept those electrons localised wasn't the best at that charge back at the usual k-point. A DX centre isn't ruled out.", "These further numbers aren't settled. The distortion that traps the electron costs 0.46 eV, so that its light would peak at 1.21 eV.", "At a charge of 0 the electron is loosely trapped. In our tests such ones came out up to 1.1 eV deeper than in HSE06, so that charge's energy and levels aren't settled.", "These numbers aren't settled, and are only for information. With the Fermi level at the valence-band top, the formation energy came out at 1.57 eV at a charge of 0. A localised carrier's energy is from an orbital of the distorted cell without it, and moves with its band edge from r²SCAN to HSE06. Counted from the valence-band top, the runs put the level (+1/0) at 1.67 eV.", "With the Fermi level less than 0.10 eV above the valence-band top its energy is below zero, so it would form until it had pushed the Fermi level back."], "on_the_method": {"known_error": "Twenty donors' levels were 0.15 eV from measured ones on average, but the seven deeper than 0.1 eV were 0.4 off and the worst 1.4; formation energies were 0.5 eV off for Schottky and Frenkel pairs, nearly all in halides, and a like calculation of neutral oxygen vacancies was 0.8 eV off."}}, "run_times": {"this_property": ["Our DFT code, r²SCAN single point, 2 runs (4 atoms): 3 s (4×4×4 k-mesh) and 3 s (6×6×6 k-mesh) on 4 vCPUs (AMD EPYC).", "Our DFT code, r²SCAN single point with band energies, 2 runs (4 atoms, 4×4×4 k-mesh): 3 s (bands at 11 k-points) and 4 s (bands at 32 k-points) on 4 vCPUs (AMD EPYC).", "Our DFT code, HSE06 single point with band energies (4 atoms, 4×4×4 k-mesh, bands at 1 k-point): 14 s on 16 vCPUs (AMD EPYC).", "Our DFT code, r²SCAN single point with band energies (4 atoms, 5×5×5 k-mesh, bands at 4 k-points): 5 s on 4 vCPUs (AMD EPYC).", "Our DFT code, r²SCAN DFPT Γ-point phonons, permittivity and Born charges with their ground state (4 atoms, 5×5×5 k-mesh, further k-points of its own for the field's response): 35 s on 4 vCPUs (AMD EPYC).", "pydefect, finite-size charge corrections, 16 runs: 2 to 3 s each on 4 vCPUs, summing to 38 s.", "Its runs, timed or not, include those on the perfect crystal, and any on an element, but not those behind its hull of competing phases."]}}